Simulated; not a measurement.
{"formula": "BiAlS3", "space_group": "P2_1/c", "property": "orbital make-up of the electronic states", "method": {"name": "r²SCAN+rVV10, with Löwdin's projections of the states", "program": "our DFT code", "known_error": "In our tests on 61 crystals, our DFT code and VASP agreed within 0.05 eV on a centre and 1 point on a share nine times in ten, but another choice of orbitals often changes a share by 10 to 60% of itself, and typically moves a centre by 0.1 eV, or by 0.3 for an early metal's d and 0.7 for a metal's p."}, "notes": ["Our DFT code projects the states on free atoms' orbitals, made orthogonal by Löwdin's method, and our own script averages over energy, so counts and shares are approximate.", "A shell's centre is the mean energy of the middle 80% of its filled states, over all its element's atoms, and its marks are the means around their 10% and 90% points. Its count includes its share of the bonds, so a formally empty shell has one too.", "Energies are from the valence-band top, and states are counted down to −17 eV. A shell may have gaps between its marks, so its centre is a mean and needn't be a level. Weight in a distant band can pull a mark far out, and the centre too.", "The shares of the highest filled and the lowest empty state are means over any states that are degenerate with them. Those within 0.3 eV can differ, since a flatter band nearby can outweigh that state.", "The rest of the states lies in shells that aren't named, such as most elements' outer s, or in no orbital, as between the atoms.", "These states are calculated without spin–orbit coupling, which would split Bi 6p.", "The remaining notes are on the crystal's structure and ground state.", "Without spin–orbit coupling, the gap in r²SCAN+rVV10 of a compound of Pb, Bi or Po can be far wider than the real one, as it is in PbTe and Bi₂Te₃.", "With spin–orbit coupling a gap in r²SCAN+rVV10 is usually too narrow, so it needn't be nearer the real one than the gap without."], "values": {"filled_shells": {"Bi 6s": {"electrons_per_atom": 1.9, "centre_eV": -9.85, "lower_mark_eV": -13.5, "upper_mark_eV": -3.8}, "Bi 6p": {"electrons_per_atom": 2.2, "centre_eV": null, "lower_mark_eV": null, "upper_mark_eV": -1.3}, "Al 3p": {"electrons_per_atom": 1.7, "centre_eV": null, "lower_mark_eV": null, "upper_mark_eV": -1.6}, "S 3p": {"electrons_per_atom": 4.7, "centre_eV": -2.23, "lower_mark_eV": -4.9, "upper_mark_eV": -0.5}}, "shares_within_0.3_eV_of_the_valence_band_top_percent": {"S 3p": 89, "Bi 6s": 5, "Bi 6p": 3, "Al 3p": 1, "the rest": 2}, "shares_within_0.3_eV_of_the_conduction_band_bottom_percent": {"Bi 6p": 53, "S 3p": 23, "Al 3p": 4, "Bi 6s": 2, "the rest": 18}, "shares_of_the_highest_filled_state_percent": {"S 3p": 86, "Bi 6p": 7, "Bi 6s": 5, "Al 3p": 1, "the rest": 1}, "shares_of_the_lowest_empty_state_percent": {"Bi 6p": 53, "S 3p": 24, "Al 3p": 4, "Bi 6s": 1, "the rest": 17}}, "structure": {"cell": {"a": 8.259, "b": 6.113, "c": 10.241, "beta": 113.94}, "sites": [["Bi", "4e", 0.2001, 0.2395, 0.2179], ["Al", "4e", 0.4157, 0.736, 0.9403], ["S", "4e", 0.1366, 0.6571, 0.7703], ["S", "4e", 0.3059, 0.0842, 0.9775], ["S", "4e", 0.4667, 0.5604, 0.1517]], "relaxed_in": "r²SCAN+rVV10", "starting_structure": "a calculated one from the Alexandria database"}, "ground_state": {"method": "r²SCAN+rVV10", "program": "our DFT code", "energy_above_hull_meV_per_atom": 51, "magnetic_order": "none"}, "notes_on_the_results": {"notes": ["Part of Bi 6p lies far down, among the s bands, which pull its lower mark down to −10.8 eV, and can pull its centre too, which comes out at −3.70 eV, so neither is given as a value.", "Part of Al 3p lies far down, among the s bands, which pull its lower mark down to −13.3 eV, and can pull its centre too, which comes out at −6.84 eV, so neither is given as a value."]}, "run_times": {"this_property": ["Our DFT code, r²SCAN+rVV10 single point with density of states (20 atoms, 48 k-points, 432-point k-mesh for the density of states): 41 s on 16 vCPUs (AMD EPYC)."]}}